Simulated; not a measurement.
{"formula": "Ca3AsN", "space_group": "Pnma", "property": "point defect", "of": {"defect": "interstitial H"}, "method": {"name": "r²SCAN supercell at one k-point, searched from several starting structures in PBEsol, corrected for its size, and set against HSE06's band edges", "program": "VASP 6.6.1, with our DFT code for the band edges and the permittivity, and pydefect 0.10.1 for the correction", "known_error": "Hydrogen's levels were 0.07 eV from measured ones on average in eight semiconductors; formation energies were 0.5 eV off for Schottky and Frenkel pairs, nearly all in halides, and a like calculation of neutral oxygen vacancies was 0.8 eV off."}, "notes": ["Charges from +1 to −1 were calculated, in a supercell of 60 atoms whose images lie 9.5 Å apart. There, at one mean-value k-point, away from Γ, VASP relaxed twelve defect structures with PBEsol, and then, with r²SCAN, the best at each charge that the defect held. A relaxation stops, often at its first step in the second functional, once it is predicted to gain under 4 meV more in the first or 8 meV in the second, and that gain is counted. One that runs out of steps may have up to 50 meV left. The size correction (after Kumagai and Oba) uses a static permittivity of 23 to 26 by axis.", "Only its likeliest places were calculated, so a lower one may have been missed. Only the nearest neighbours are listed, so longer bonds may be left out.", "The remaining notes are on the crystal's structure and ground state.", "The gap in r²SCAN is typically 20 to 30% too narrow, by our tests."], "values": {"host_band_gap_eV": 1.7, "stable_charges": [1, -1], "transition_levels": [{"charges": "+1/-1", "above_valence_band_eV": 1.25, "below_conduction_band_eV": 0.46}], "formation_energy_with_fermi_level_at_valence_band_top_eV": {"+1": -0.16, "-1": 2.33}, "formation_energy_with_fermi_level_in_mid_gap_eV": 0.69, "growth_for_these_energies": {"favours_the_defect": "most", "chemical_potentials_from_elements_at_0_K_eV": {"H": -0.71}, "in_equilibrium_with": ["H₂ gas at 1000 K and 1 bar"]}}, "structure": {"cell": {"a": 6.699, "b": 9.502, "c": 6.701}, "sites": [["Ca", "4c", 0.0062, 0.25, 0.0396], ["Ca", "8d", 0.2186, 0.0204, 0.7186], ["As", "4c", 0.4834, 0.25, -0.0019], ["N", "4a", 0, 0, 0]], "relaxed_in": "r²SCAN", "starting_structure": "a measured one from the Crystallography Open Database"}, "ground_state": {"method": "r²SCAN", "program": "our DFT code", "energy_above_hull_meV_per_atom": 0, "magnetic_order": "none"}, "notes_on_the_results": {"notes": ["Aligned by the mean electrostatic potential, HSE06's valence-band top lies 0.32 eV below r²SCAN's, and its conduction-band bottom 0.13 eV above r²SCAN's, whose gap is 1.25 eV with the supercell's settings. Unless it is said below, a deep level stays put while those edges move, so its depth changes by that edge's shift.", "The level (+1/−1) takes more than one electron at once (negative U), and there the charge 0 lies 0.45 eV higher by a hydrogen-like estimate.", "At a charge of +1, it has 1 N at 1.03 Å. At a charge of −1, it has 4 Ca at 2.22 to 2.32 Å.", "H₂ is taken as no richer than at 1000 K and 1 bar, and all else is at 0 K. With the Fermi level less than 0.16 eV above the valence-band top its energy is below zero, so it would form until it had pushed the Fermi level back."]}, "run_times": {"this_property": ["Our DFT code, r²SCAN single point (20 atoms, 24 k-points): 12 s on 4 vCPUs (Intel Xeon).", "Our DFT code, HSE06 single point (20 atoms, 32 k-points): 69 s on 32 vCPUs (Intel Xeon).", "Our DFT code, r²SCAN single point with band energies (20 atoms, 54 k-points, bands at 4 k-points): 23 s on 4 vCPUs (Intel Xeon).", "Our DFT code, r²SCAN DFPT Γ-point phonons, permittivity and Born charges with their ground state (20 atoms, 72 k-points, further k-points of its own for the field's response): 3.4 min on 16 vCPUs (AMD EPYC).", "pydefect, finite-size charge corrections, 12 runs: 2 to 3 s each on 4 vCPUs (AMD EPYC), summing to 31 s.", "Its runs, timed or not, include those on the perfect crystal, and any on an element, but not those behind its hull of competing phases."]}}